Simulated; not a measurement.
{"formula": "Au5Ga2Sn2", "space_group": "C2/m", "property": "Mössbauer parameters", "of": {"nucleus": "197Au"}, "method": {"name": "r²SCAN", "program": "dft", "known_error": "Those of linear gold(I) were 11 to 38% too small, and those of square-planar gold(III) up to 1.9 mm/s off, most of all where the measured one is near zero."}, "notes": ["Spin–orbit coupling is left out, which can move the gradients at and beside Au and Sn. In our tests it moved some heavy elements' by next to nothing, and Bi's in Bi₂Se₃ by over half.", "Where the asymmetry is near 1, the signs and Vzz's axis say little.", "The line was fitted to shifts from −1.47 to +2.45 mm/s, so one outside that range may be further off."], "structure": {"cell": {"a": 12.981, "b": 4.459, "c": 8.488, "beta": 127.53}, "sites": [["Au", "2a", 0, 0, 0], ["Au", "4i", 0.1146, 0, 0.6995], ["Au", "4i", 0.3568, 0, 0.7392], ["Ga", "4i", 0.1265, 0, 0.4026], ["Sn", "4i", 0.3706, 0, 0.0864]], "relaxed_in": "r²SCAN", "starting_structure": "a calculated one from the Alexandria database"}, "values": {"sites": {"Au1": {"isomer_shift_mm_per_s": null, "quadrupole_splitting_mm_per_s": 2.23, "Vzz_1e21_V_per_m2": 21.0, "asymmetry": 0.05, "Vzz_axis": "at 70° to its shortest bond (to Ga)"}, "Au2": {"isomer_shift_mm_per_s": null, "quadrupole_splitting_mm_per_s": 1.74, "Vzz_1e21_V_per_m2": 14.3, "asymmetry": 0.98}, "Au3": {"isomer_shift_mm_per_s": null, "quadrupole_splitting_mm_per_s": 0.76, "Vzz_1e21_V_per_m2": 6.2, "asymmetry": 0.99}}}, "ground_state": {"method": "r²SCAN", "program": "dft", "energy_above_hull_meV_per_atom": 76, "magnetic_order": "none"}, "notes_on_the_results": {"notes": ["The parameters are for atoms at rest. Velocities are for the γ ray of 77.3 keV. The splitting has the sign of eQVzz, for the ground level's tabulated quadrupole moment Q of +547 mb (Stone, IAEA, INDC(NDS)-0833, 2021). A site's number counts its element's sites in the structure's order.", "At Au1 the isomer shift comes out as +1.60 mm/s.", "At Au2 the isomer shift comes out as +2.88 mm/s.", "At Au2 the asymmetry is so near 1 that the quadrupole splitting and Vzz have no sign.", "At Au3 the isomer shift comes out as +3.60 mm/s.", "At Au3 the asymmetry is so near 1 that the quadrupole splitting and Vzz have no sign.", "By Löwdin's projections in the DFT code, Au1's d orbitals hold 9.69 electrons, and dxy + dx²−y² − (dxz + dyz)/2 − dz² is −0.05, with z along the axis of Vzz; Au2's d orbitals hold 9.64 electrons, and dxy + dx²−y² − (dxz + dyz)/2 − dz² is −0.06, with z along the axis of Vzz; Au3's d orbitals hold 9.61 electrons, and dxy + dx²−y² − (dxz + dyz)/2 − dz² is 0.00, with z along the axis of Vzz. These counts move charge from anions to cations, so they compare only between sites with like neighbours, and to about 0.03 electron. A positive imbalance makes Vzz more positive, but uneven p orbitals, which aren't counted, often outweigh it.", "The isomer shift is against a source in Pt, from the density at the nucleus by a straight line that is fitted to the measured shifts of 12 sites. It misses those by nearly a fifth of their range, so the shift isn't given as a value.", "The remaining notes are on the crystal's structure and ground state.", "Another structure of this formula, one from Alexandria in space group C2/m too but with its atoms arranged differently, lies 54 meV per atom below the crystal."]}, "run_times": {"this_property": ["r²SCAN single point with electric field gradients (9 atoms, 2,160 k-points): 98 s on 16 vCPUs (Intel Xeon).", "r²SCAN single point with electric field gradients on a coarser k-mesh as a check (9 atoms, 1,080 k-points): 74 s on 4 vCPUs (Intel Xeon).", "r²SCAN single point (9 atoms, 480 k-points): 23 s on 16 vCPUs (Intel Xeon).", "Together these used 37 vCPU-minutes."]}}